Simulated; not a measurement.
{"series": "Loss of dmp from Ga(dmp)Z2 as a radical, in the gas", "what_changes": "the ligand Z, which stays", "about": "These values are gathered from the members' own records, and the series may have further members that aren't given here. A pair of members is compared in the methods that have both. The methods disagree on it if two put it in opposite orders, each by more than any stated margin, and it's otherwise too close to tell if one is within that margin. Signs are counted likewise. A percentage is null where the mean size is within the margin. Agreement between methods doesn't show that they're right.", "quantities": [{"quantity": "the reaction's enthalpy at 298 K, in kJ/mol", "methods_and_checks": ["Single points, in Gaussian bases, on PBE0-D3(BJ) structures, with shared vibrational and spin–orbit terms. CCSD(T) is in a triple-zeta basis, with MP2's correction to quadruple zeta. A member may never have been made. The check that follows covers only the members that are marked as within it. On 36 measured main-group bond enthalpies (nearly all to H, halogens or alkyls, and none of them to Ga or In), ωB97M-V is off by a mean of 10 kJ/mol (3.1%), and passes the marks that were set beforehand."], "members": [{"member": "GaMe2(dmp) (Z = Me)", "ωB97M-V": 376.7, "PBE0-D3(BJ)": 360.6, "r²SCAN-D4": 349.9, "ωB97M(2)": 387.4, "CCSD(T)": 389.5}, {"member": "GaCl2(dmp) (Z = Cl)", "ωB97M-V": 408.5, "PBE0-D3(BJ)": 393.2, "r²SCAN-D4": 380.6, "ωB97M(2)": 420.9, "CCSD(T)": 423.3}, {"member": "Ga(dmp)3 (Z = dmp, 3-dimethylaminopropyl)", "ωB97M-V": 318.6, "PBE0-D3(BJ)": 297.0, "r²SCAN-D4": 280.4, "ωB97M(2)": 317.7}], "agreement": {"margin": 4.0, "all methods": {"on_each_member's_sign": {"agree": 3, "disagree": 0}, "on_each_pair's_order": {"agree": 3, "disagree": 0}}, "PBE0-D3(BJ) against ωB97M-V": {"on_each_member's_sign": {"agree": 3, "disagree": 0}, "on_each_pair's_order": {"agree": 3, "disagree": 0}, "mean_difference": -17.7, "mean_absolute_difference_as_percent_of_the_mean_size": 4.8, "mean_absolute_difference_in_changes_between_members_as_percent_of_their_mean_size": 7.0}, "r²SCAN-D4 against ωB97M-V": {"on_each_member's_sign": {"agree": 3, "disagree": 0}, "on_each_pair's_order": {"agree": 3, "disagree": 0}, "mean_difference": -31.0, "mean_absolute_difference_as_percent_of_the_mean_size": 8.4, "mean_absolute_difference_in_changes_between_members_as_percent_of_their_mean_size": 12.7}, "ωB97M(2) against ωB97M-V": {"on_each_member's_sign": {"agree": 3, "disagree": 0}, "on_each_pair's_order": {"agree": 3, "disagree": 0}, "mean_difference": 7.4, "mean_absolute_difference_as_percent_of_the_mean_size": 2.2, "mean_absolute_difference_in_changes_between_members_as_percent_of_their_mean_size": 14.8}, "CCSD(T) against ωB97M-V": {"on_each_member's_sign": {"agree": 2, "disagree": 0}, "on_each_pair's_order": {"agree": 1, "disagree": 0}, "mean_difference": 13.8, "mean_absolute_difference_as_percent_of_the_mean_size": 3.5, "mean_absolute_difference_in_changes_between_members_as_percent_of_their_mean_size": 6.3}}}]}